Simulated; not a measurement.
{"formula": "K2AgCeBr6", "space_group": "P2_1/c", "property": "magnetic ordering temperature, exchange couplings and magnons", "method": {"name": "r²SCAN+U (U = 1 eV on Ce) fit to collinear orders' energies, with a classical Monte Carlo", "program": "The DFT code and UppASD 6.0.2", "known_error": "Our tests had too few crystals with such spins to give its error."}, "notes": ["These values belong to the calculated collinear order, which may well not be the real one, and another order would have others.", "The couplings are from the energies of collinear orders, with the relaxed crystal held. 13 runs were made, in cells of up to 40 atoms. The k-meshes have 8 to 18 points.", "The remaining notes are on the crystal's structure and ground state.", "In our tests on UO₂, CeO₂ and CeF₃, the gap in r²SCAN+U was about 1 to 3 eV too narrow (against the measured gaps in Chen and Kaltsoyannis, J. Phys. Chem. C 126, 11426, 2022; Lukens et al., Chemical Science, 2023; and Itoh et al., Journal of Luminescence, 2009).", "r²SCAN+U can choose the wrong magnetic order, or give one to a crystal that really has none."], "caution": "Some of these results are doubtful; see the notes after them.", "structure": {"cell": {"a": 7.574, "b": 8.102, "c": 13.165, "beta": 123.68}, "sites": [["K", "4e", 0.2137, 0.0857, 0.7459], ["Ag", "2a", 0, 0, 0], ["Ce", "2d", 0.5, 0, 0.5], ["Br", "4e", 0.1313, 0.1933, 0.4443], ["Br", "4e", 0.2569, 0.6949, 0.4444], ["Br", "4e", 0.3593, 0.0297, 0.2452]], "relaxed_in": "r²SCAN+U (U = 1 eV on Ce)", "starting_structure": "a calculated one from the Alexandria database"}, "values": {"curie_temperature_K": null}, "ground_state": {"method": "r²SCAN+U", "program": "dft", "energy_above_hull_meV_per_atom": 26, "magnetic_order": "ferromagnetic", "kind_of_order_is_decided_in_this_method": false}, "notes_on_the_results": {"notes": ["Because of the f moments of Ce, none of the figures below is given as a value.", "They are fitted to E = −Σ J e·e over pairs of unit vectors, so a positive J favours parallel spins. There are 4 couplings, out to 8.1 Å, which take in those of longer bonds. The fit misses the energies by 0.00 meV per spin, where those energies span 0.05 meV per spin. The spins are Ce 1.0 μB, by the orders' net moments. Spin–orbit coupling is left out, and the functional describes the f moments of Ce badly, so what follows may be far from the truth.", "No coupling reaches 0.01 meV, so its spins are as good as free, and there are no values.", "The remaining notes are on the crystal's structure and ground state.", "The magnetic order is undecided, since the lowest states are too close to rank with confidence. The spins lie 7.6 Å or more apart and hardly couple, so they would be paramagnetic at all but the lowest temperatures."]}, "run_times": {"this_property": ["r²SCAN+U single point, 12 runs (spin-polarised): from 49 s (40 atoms, 9 k-points) to 2.6 min (40 atoms, 8 k-points) on 16 vCPUs, summing to 19 min.", "r²SCAN+U single point (20 atoms, 18 k-points, spin-polarised): 2.3 min on 4 vCPUs (Intel Xeon).", "Together these used 5.3 vCPU-hours."]}}